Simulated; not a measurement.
{"formula": "C18H16CuNa2O16", "space_group": "P-1", "property": "Bader charges", "method": {"name": "r²SCAN+rVV10, with Bader's analysis of the density", "program": "our DFT code", "known_error": "In our tests on over 100 crystals, our DFT code's and VASP's mean charges of an element differed by 0.01 e in the median, and by about 0.3 e at most, in perchlorates, where our DFT code's match a calculation with all the electrons."}, "notes": ["Sites are numbered by element in the order of the structure's list, and are given only where an element's atoms differ by 0.05 e or more.", "A Bader charge is not an oxidation state: in a salt it's usually smaller, and in an alloy it also counts how the atoms share the space.", "Our own script averages the atoms' charges, and gives any maximum of the density on a bond between two like atoms of a non-metal or metalloid to those atoms.", "The remaining notes are on the crystal's structure and ground state.", "r²SCAN binds monovalent Cu in oxides too weakly against divalent Cu and the metal, by about 0.1 eV for each Cu atom in our test against measurement. So it makes Cu₂O unstable against CuO and Cu, though the real one is stable.", "Without a U, the gap in r²SCAN+rVV10 of a compound with moments on an open d shell can be several times too narrow.", "r²SCAN+rVV10 can choose the wrong magnetic order, or give one to a crystal that really has none."], "caution": "The crystal's structure or ground state is in some doubt; see the notes after the results.", "values": {"mean_charges_e": {"Na": 0.9, "Cu": 1.21, "H": 0.43, "C": 0.56, "O": -1.25}, "charges_of_unlike_sites_e": {"H1": 0.64, "H2": 0.09, "H3": 0.63, "H4": 0.63, "H5": 0.66, "H6": 0.1, "H7": 0.6, "H8": 0.08, "C1": 1.73, "C2": -0.01, "C3": -0.02, "C4": -0.03, "C5": 1.73, "C6": 1.68, "C7": -0.01, "C8": -0.01, "C9": 0.0, "O1": -1.28, "O2": -1.28, "O3": -1.22, "O4": -1.23, "O5": -1.23, "O6": -1.24, "O7": -1.26, "O8": -1.26}, "mean_basin_volumes_Å3": {"Na": 8.4, "Cu": 11.5, "H": 3.2, "C": 8.3, "O": 16.3}}, "structure": {"cell": {"a": 6.736, "b": 6.783, "c": 11.875, "alpha": 105.26, "beta": 93.48, "gamma": 108.53}, "sites": [["Na", "2i", 0.3847, 0.3503, 0.8762], ["Cu", "1a", 0, 0, 0], ["H", "2i", 0.0145, 0.394, 0.7714], ["H", "2i", -0.0029, 0.7019, 0.5841], ["H", "2i", 0.0605, 0.8408, 0.2112], ["H", "2i", 0.1693, 0.4705, 0.0934], ["H", "2i", 0.129, 0.2137, 0.6352], ["H", "2i", 0.1905, 0.6834, 0.413], ["H", "2i", 0.2176, 0.6585, 0.0358], ["H", "2i", 0.2326, 0.1533, 0.3555], ["C", "2i", 0.1462, 0.8011, 0.81], ["C", "2i", 0.1655, 0.732, 0.5976], ["C", "2i", 0.2726, 0.7219, 0.5015], ["C", "2i", 0.2733, 0.7835, 0.711], ["C", "2i", 0.3923, 0.1437, 0.1528], ["C", "2i", 0.4003, 0.2493, 0.5869], ["C", "2i", 0.4012, 0.1838, 0.3683], ["C", "2i", 0.4897, 0.7626, 0.5181], ["C", "2i", 0.4925, 0.8267, 0.7286], ["O", "2i", -0.0076, 0.639, 0.8106], ["O", "2i", 0.046, 0.2579, 0.7575], ["O", "2i", 0.1951, 0.9882, 0.8848], ["O", "2i", 0.2034, -0.0029, 0.1232], ["O", "2i", 0.195, 0.2089, 0.5609], ["O", "2i", 0.253, 0.5325, 0.0388], ["O", "2i", 0.4776, 0.2624, 0.0942], ["O", "2i", 0.492, 0.2909, 0.6869]], "relaxed_in": "r²SCAN+rVV10", "starting_structure": "a measured one from the Crystallography Open Database"}, "ground_state": {"method": "r²SCAN+rVV10", "program": "our DFT code", "energy_above_hull_meV_per_atom": 125, "magnetic_order": "ferromagnetic", "kind_of_order_is_decided_in_this_method": false}, "notes_on_the_results": {"notes": ["The remaining notes are on the crystal's structure and ground state.", "Its volume ends 5% smaller than in the measured structure from which it began.", "The magnetic order is undecided, since the lowest states are too close to rank with confidence."]}, "run_times": {"this_property": ["Our DFT code, r²SCAN+rVV10 single point with Bader charges (53 atoms, 96 k-points, spin-polarised): 1.9 min on 16 vCPUs (AMD EPYC)."]}}